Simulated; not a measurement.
{"formula": "Ag3RuCl7", "space_group": "Cm", "property": "relaxed structure and formation energy", "method": {"name": "r²SCAN+rVV10", "program": "dft"}, "notes": ["The hull is built from a list of measured and predicted phases of these elements, in the same method. Most of those were relaxed by a learned potential and then loosely by DFT, which in a few left the potential's cell as it was.", "In our tests the cohesive energies of 22 transition metals missed by 0.4 eV per atom on average, and a compound carries its elements' errors in proportion.", "A label such as Ag1 counts that element's sites, in the structure's order.", "The formation energy is relative to fcc Ag, hcp Ru and Cl₂ molecules.", "Our list of phases has no other structure of this formula, so none was compared.", "Without a U, r²SCAN+rVV10 can turn an insulating oxide or halide with moments into a metal.", "The calculation leaves out spin–orbit coupling, which is strong on Ru, and can change or remove the moments, and with them the order and any gap.", "r²SCAN+rVV10 can give a metal moments that are too large, or that the real one lacks, and can choose the wrong order."], "caution": "Some of these results are doubtful; see the notes after them.", "structure": {"cell": {"a": 8.307, "b": 9.664, "c": 6.337, "beta": 104.91}, "sites": [["Ag", "2a", 0, 0, 0], ["Ag", "4b", 0.0424, 0.2606, 0.47], ["Ru", "2a", 0.5135, 0, 0.945], ["Cl", "2a", 0.0078, 0, 0.4168], ["Cl", "2a", 0.3209, 0, 0.155], ["Cl", "2a", 0.7136, 0, 0.7328], ["Cl", "4b", 0.1646, 0.3251, 0.1568], ["Cl", "4b", 0.3631, 0.1729, 0.7217]], "relaxed_in": "r²SCAN+rVV10", "before_relaxation": {"source": "a calculated one from the Alexandria database", "space_group": "Cm", "cell": {"a": 8.677, "b": 9.946, "c": 6.665, "beta": 106.08}, "sites": [["Ag", "2a", 0, 0, 0], ["Ag", "4b", 0.0039, 0.257, 0.4355], ["Ru", "2a", 0.5102, 0, 0.9364], ["Cl", "2a", 0.0174, 0, 0.3952], ["Cl", "2a", 0.3073, 0, 0.1103], ["Cl", "2a", 0.7185, 0, 0.7662], ["Cl", "4b", 0.1436, 0.3312, 0.1658], ["Cl", "4b", 0.3748, 0.1684, 0.7083]]}}, "values": {"formation_energy_eV_per_atom": -0.686, "energy_above_hull_meV_per_atom": 50, "cohesive_energy_eV_per_atom": 2.99, "band_gap_eV": 0.0, "states_at_fermi_level_per_eV_per_atom": 0.12, "unenhanced_sommerfeld_coefficient_mJ_per_K2_per_mol_of_atoms": 0.29, "density_g_per_cm3": 4.55, "volume_Å3_per_atom": 22.34, "magnetic_order": "ferromagnetic", "kind_of_order_is_decided_in_this_method": false, "net_moment_μB_per_formula_unit": 2.0, "dimensions_of_bonding": 3, "is_polar": true, "nearest_neighbours_Å": {"Ru–Cl": 2.32, "Ag–Cl": 2.53}, "neighbours": {"Ag1": "3 Cl (1 at 2.54, 1 at 2.59 and 1 at 2.63 Å) [AgCl₃, flat, with angles of 82, 117 and 161°]", "Ag2": "7 Cl (3 at 2.53 to 2.55 and 4 at 2.86 to 3.36 Å)", "Ru": "6 Cl (2 at 2.32, 3 at 2.33 and 1 at 2.39 Å) [RuCl₆ octahedron, angles 87 to 94°]", "Cl1": "3 Ag (2 at 2.55 and 1 at 2.63 Å)", "Cl2 and Cl3": "1 Ru at 2.33 to 2.39 Å and 3 Ag (1 at 2.54 to 2.59 and 2 at 2.99 to 3.29 Å)", "Cl4": "1 Ru at 2.32 Å and 2 Ag at 2.53 and 3.36 Å", "Cl5": "1 Ru at 2.33 Å and 2 Ag at 2.53 and 2.86 Å"}, "shortest_distances_of_other_pairs_Å": {"Ag–Ag": 3.85, "Ag–Ru": 3.85}, "lowest_mixture_of_other_formulas": [{"formula": "Ag2RuCl6", "space_group": "R-3", "share_of_atoms": 0.818, "formation_energy_eV_per_atom": -0.749, "structure_is_by_analogy": true}, {"formula": "AgCl", "space_group": "Fm-3m", "share_of_atoms": 0.182, "formation_energy_eV_per_atom": -0.673, "structure_is_from": "the Materials Project"}], "energy_above_that_mixture_meV_per_atom": 50}, "notes_on_the_results": {"notes": ["DFT reaches this structure both by itself and after a learned potential has taken the relaxation's first steps. No distortion of lower symmetry was looked for, except any that an order of spins or orbitals brings, so the crystal may be unstable against one.", "The states at the Fermi level are averaged over about 0.1 eV. Its bands overlap so little that this average may be what gives it most of them, so they and the Sommerfeld coefficient are only rough.", "Through its 3 Cl, Ag1 shares corners with 6 Ag (Ag–Cl–Ag 96 to 127°) and 2 Ru. Through its 7 Cl, Ag2 shares edges with 3 Ag and 2 Ru, and corners with 4 Ag and 2 Ru. Through its 6 Cl, Ru shares edges with 4 Ag, and corners with 6 Ag.", "The magnetic order is undecided, since the lowest states are too close to rank with confidence.", "Any gap is under 0.05 eV, as the valence and conduction bands touch or nearly do."], "on_the_method": {"known_error": "On compounds with a large volume per atom in our tests, it missed measured formation enthalpies by 0.06 eV per atom and volumes by 1.7% on average. Its competing phases and elements may have used any of our builds. Put on one zero, their energies agreed within 0.13 meV per atom in nine of ten, but about one magnetic run in fifty ended in another state."}}, "run_times": {"relaxation_and_ground_state": ["The learned potential PET-MAD, first guess at the structure, which DFT may not use (11 atoms): 17 s on 4 vCPUs (AMD EPYC).", "r²SCAN+rVV10 single point, 3 runs (11 atoms): from 17 s (80 k-points, light settings) to 35 s (45 k-points, spin-polarised) on 4 vCPUs (Intel Xeon), summing to 86 s.", "r²SCAN+rVV10 single point, 20 runs (spin-polarised): from 5 s (11 atoms, 100 k-points, light settings) to 3.1 min (44 atoms, 128 k-points) on 16 vCPUs, summing to 12 min.", "r²SCAN+rVV10 relaxation, 4 runs (11 atoms, spin-polarised): from 19 s (45 k-points, 5 steps) to 51 s (160 k-points, 8 steps) on 16 vCPUs, summing to 2.0 min.", "r²SCAN+rVV10 single point with band energies, 5 runs (11 atoms, 8×8×8 k-mesh, spin-polarised): from 23 s (bands at 28 k-points) to 1.9 min (bands at 30 k-points) on 16 vCPUs, summing to 5.9 min.", "Together these used 5.6 vCPU-hours."]}}